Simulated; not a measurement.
{"material": "R-3m Sb(0001) on Fd-3m LaRu₂(100)", "family": "joints between two conductors", "design": {"substrate": "LaRu2", "film": "Sb", "fit": 1}, "method": "One abrupt interface between two stoichiometric slabs in vacuum, at 0 K, with the film strained to the substrate. Indices are on the axes of each space group's standard setting. Each crystal was relaxed beforehand in r²SCAN+rVV10 in VASP. The learned potential PET-MAD ranked its faces and endings, and with D3 chose the arrangement, and but for magnetic metals and some other magnets set the film's thinning and inner displacements and each slab's far face, which DFT holds as they are. r²SCAN+rVV10 in our DFT code (PAW, 480 eV, dipole correction) relaxed up to 6 Å on each side of the interface, and the same atoms of each slab alone, for up to three pairs of endings. The values are those of the pair with the highest work of separation less the cost of its two cuts, which is the potential's less what the bare slabs gain in DFT.", "check_against_measurements": {"summary": "The works were compared with published values for 30 pairs. The 6 pairs of solid elements, whose values rest on estimated surface energies, were 0.27 J/m² off (root mean square), but the 24 of a metal on a carbide, nitride or boride, mostly measured as liquid drops and then raised by 28% (the median by which the solid metals' calculated surface energies exceed their liquids' measured surface tensions), were 1.3 J/m² too high on average, and their differences hardly beat predicting none (1.15 against 1.26 J/m²). The work functions of 41 faces, nearly all of elements, were 0.31 eV off, and 0.11 eV too low on average. Works between other compounds, and the distance, are unchecked. About a fifth of the library was added after this comparison: most of its magnets, ordered alloys and semimetals, every crystal of over 24 atoms, and those with Pr, Nd or a noble gas.", "properties": {"work of separation": {"bar": "missed, with an error in a change of 1.18 J/m², against a bar of 0.45 and 1.44 for predicting no change", "least_change_taken_as_resolved": "1.45 J/m²"}, "contact potential": {"bar": "missed, with an error in a change of 0.41 eV, against a bar of 0.30 and 0.82 for predicting no change", "least_change_taken_as_resolved": "0.45 eV"}}}, "warnings": ["Nothing tests how far the two crystals would react in time, or whether this interface could be grown. Other faces, endings or oxygen contents can give very different values."], "caution": "Some of these results are doubtful; see the notes after them.", "substrate": {"formula": "LaRu2", "space_group": "Fd-3m", "lattice_lengths_A": [7.657, 7.657, 7.657], "face": "(100)", "cells_in_the_ending": 1, "outer_planes_before_relaxing": "Ru₂, La at 1.0 Å, Ru₂ at 1.9 Å, La at 2.9 Å", "on_the_relaxed_bare_face": "each element's outermost atom lies at a depth of 0.0 Å for La and 0.1 Å for Ru", "bare_work_function_eV": 3.73}, "film": {"formula": "Sb", "space_group": "R-3m", "lattice_lengths_A": [4.33, 4.33, 11.337], "face": "(0001)", "cells_in_the_ending": 1, "outer_planes_before_relaxing": "Sb, Sb at 1.5 Å", "note": "The lattice lengths are the unstrained crystal's, and the bare levels the strained film's.", "bare_work_function_eV": 4.33}, "fit": "9 cells of Sb(0001) on 5 of LaRu₂(100), with [10-10] along [001], in 146.6 Å² and 177 atoms; the film is strained by +2.1% and −1.7% in the plane and −0.3% along its normal", "values": {"work_of_separation_J_per_m2": 2.22, "shortest_distance_across_A": 2.59, "contact_potential_eV": 0.59}, "standard_errors": {"work_of_separation_J_per_m2": 0.14, "contact_potential_eV": 0.58, "shortest_distance_across_A": 0.03}, "definitions": {"work_of_separation_J_per_m2": "The energy to part the interface into two relaxed slabs, with the film still strained.", "shortest_distance_across_A": "The shortest distance between an atom of the substrate and one of the film.", "contact_potential_eV": "The film's work function less the substrate's, on the bare faces that join.", "standard_errors": "Rough allowances for tied endings, a field in a slab, charge in r²SCAN's bands or a semimetal's gap on the k-mesh. They aren't statistical, and leave out the method's own error."}, "search": ["the learned potential PET-MAD, with D3's dispersion, relaxed 32 placings of 3 pairs of endings, and has a work of separation of 2.04 J/m² for this one", "LaRu₂ ends, before relaxing and in one cell of its face, in Ru₂, La at 1.0 Å, Ru₂ at 1.9 Å, La at 2.9 Å", "Sb ends, before relaxing and in one cell of its face, in Sb, Sb at 1.5 Å"], "other_endings": ["in the same DFT with LaRu₂ ending in Ru, La at 1.0 Å, Ru₂ at 1.9 Å, La at 2.9 Å (the cut goes through a plane of Ru₂, and leaves it partly filled, with Ru), which ranks 0.19 J/m² behind: contact potential +0.99 eV and work of separation 2.17 J/m², with a bare work function of 3.34 eV for LaRu₂ and Sb–Ru nearest across (its joined cell's furthest atom, of Sb, moved 2.93 Å; less sure, for a rearranged joined cell, a rearranged bare slab and the start of a reaction or of mixing)", "in the same DFT with LaRu₂ ending in La, Ru₂ at 1.0 Å, La at 1.9 Å, Ru₂ at 2.9 Å, which ranks 0.19 J/m² behind: contact potential +1.75 eV and work of separation 1.93 J/m², with a bare work function of 2.58 eV for LaRu₂ and Sb–Ru nearest across (its joined cell's furthest atom, of Sb, moved 3.05 Å; less sure, for a rearranged joined cell and a rearranged bare slab)", "another pair of endings ties with the first, in this ranking or in the potential's alone, so its values could have come first"], "bonding": "shortest distance across 2.59 Å (Sb–Ru, the film's atom first); contacts within 1.17 times their covalent radii and 0.7 Å of both atoms' shortest: Sb–Ru 25.9 per nm² at 2.59–3.29 Å, Sb–La 6.1 per nm² at 3.12–3.38 Å", "structure": {"cell_A": [[5.415, 5.415, 0.0], [-16.244, 10.829, 0.0], [0.0, 0.0, 40.32]], "symbols": "La Ru Ru La Ru Ru La Ru Ru La Ru Ru La Ru Ru La Ru Ru La Ru Ru La Ru Ru La Ru Ru La Ru Ru La Ru Ru La Ru Ru La Ru Ru La Ru Ru La Ru Ru La Ru Ru La Ru Ru La Ru Ru La Ru Ru La Ru Ru La Ru Ru La Ru Ru La Ru Ru La Ru Ru La Ru Ru La Ru Ru La Ru Ru La Ru Ru La Ru Ru La Ru Ru La Ru Ru La Ru Ru La Ru Ru La Ru Ru La Ru Ru Sb Sb Sb Sb Sb Sb Sb Sb Sb Sb Sb Sb Sb Sb Sb Sb Sb Sb Sb Sb Sb Sb Sb Sb Sb Sb Sb Sb Sb Sb Sb Sb Sb Sb Sb Sb Sb Sb Sb Sb Sb Sb Sb Sb Sb Sb Sb Sb Sb Sb Sb Sb Sb Sb Sb Sb Sb Sb Sb Sb Sb Sb Sb Sb Sb Sb Sb Sb Sb Sb Sb Sb", "substrate_atoms": 105, "positions_from_the_learned_potential_A": [[-8.14, 10.82, 6.72], [-10.84, 14.76, 7.75], [-10.83, 12.27, 7.75], [-8.12, 13.53, 8.65], [-6.81, 10.82, 9.43], [-9.43, 10.82, 9.44], [-10.83, 13.53, 10.55], [-8.12, 12.13, 11.48], [-13.54, 9.5, 11.48], [-10.83, 10.83, 12.37], [-9.48, 13.54, 13.33], [-6.77, 13.54, 13.33], [-8.07, 10.8, 14.3], [-10.85, 14.91, 15.23], [-10.76, 12.28, 15.25], [-8.1, 13.67, 16.11], [-12.11, 10.65, 17.15], [-9.47, 11.05, 17.01], [-10.88, 13.67, 18.19], [-8.11, 12.28, 18.84], [-13.48, 9.38, 19.08], [-2.72, 5.4, 6.72], [-5.42, 9.35, 7.75], [-5.41, 6.85, 7.75], [-2.71, 8.11, 8.65], [-1.39, 5.4, 9.43], [-4.01, 5.41, 9.44], [-5.41, 8.11, 10.55], [-2.71, 6.72, 11.48], [-2.71, 9.5, 11.48], [-5.41, 5.41, 12.37], [-4.06, 8.12, 13.33], [-1.35, 8.12, 13.33], [-2.71, 5.48, 14.38], [-5.34, 9.37, 15.4], [-5.45, 6.9, 15.33], [-2.85, 7.92, 16.6], [-6.78, 5.32, 16.83], [-4.05, 5.19, 17.19], [-5.41, 9.4, 19.11], [-3.08, 6.59, 19.41], [-2.32, 9.7, 19.29], [-2.72, 10.82, 6.72], [-10.84, 9.35, 7.75], [-5.41, 12.27, 7.75], [-8.12, 8.11, 8.65], [-6.81, 5.4, 9.43], [-4.01, 10.82, 9.44], [-10.83, 8.11, 10.55], [-8.12, 6.72, 11.48], [-8.12, 9.5, 11.48], [-5.41, 10.83, 12.37], [-9.48, 8.12, 13.33], [-6.77, 8.12, 13.33], [-2.76, 10.83, 14.32], [-10.84, 9.4, 15.35], [-5.39, 12.31, 15.38], [-8.05, 8.3, 16.42], [-6.78, 11.07, 17.05], [-3.96, 10.75, 17.05], [-10.75, 7.85, 18.72], [-8.09, 6.9, 18.68], [-8.31, 9.64, 19.22], [-13.55, 10.82, 6.72], [-0.01, 3.93, 7.75], [0.0, 1.44, 7.75], [-13.54, 13.53, 8.65], [-12.22, 10.82, 9.43], [-14.84, 10.82, 9.44], [-0.0, 2.7, 10.55], [-13.54, 12.13, 11.48], [2.71, 4.08, 11.48], [0.0, 0.0, 12.37], [1.35, 2.71, 13.33], [-12.18, 13.54, 13.33], [-13.53, 10.91, 14.29], [-0.03, 4.03, 15.3], [-0.01, 1.48, 15.3], [-13.53, 13.5, 16.28], [4.44, 5.63, 17.18], [-14.67, 10.88, 17.16], [0.12, 2.91, 18.45], [-13.27, 12.04, 19.34], [2.73, 4.12, 18.51], [2.69, 5.4, 6.72], [-5.42, 3.93, 7.75], [0.0, 6.85, 7.75], [-2.71, 2.7, 8.65], [4.02, 5.4, 9.43], [1.4, 5.41, 9.44], [-0.0, 8.11, 10.55], [2.7, 6.72, 11.48], [-2.71, 4.08, 11.48], [-0.0, 5.41, 12.37], [1.35, 8.12, 13.33], [-1.35, 2.71, 13.33], [2.66, 5.42, 14.4], [-5.49, 3.88, 15.31], [-0.1, 6.83, 15.37], [-2.74, 2.82, 16.18], [-1.4, 5.42, 17.48], [1.06, 5.56, 17.17], [-0.11, 8.23, 18.74], [2.74, 6.73, 18.52], [-2.74, 3.84, 19.2], [-13.5, 11.09, 33.6], [2.16, 2.69, 32.1], [-11.64, 12.95, 29.78], [4.02, 4.55, 28.29], [2.21, 2.73, 26.04], [-11.62, 13.04, 24.51], [-12.83, 10.39, 21.56], [2.53, 3.17, 20.93], [-0.26, 3.27, 33.6], [-0.85, 5.7, 32.1], [1.6, 5.13, 29.78], [1.01, 7.56, 28.29], [-0.8, 5.74, 26.04], [1.61, 5.21, 24.47], [-0.06, 3.41, 22.37], [-0.84, 5.49, 20.2], [3.95, 4.47, 33.6], [-2.05, 1.49, 32.1], [0.39, 0.92, 29.78], [-0.19, 3.35, 28.29], [-2.0, 1.53, 26.04], [0.43, 1.04, 24.51], [4.52, 4.68, 22.28], [-2.19, 1.75, 21.07], [-3.27, 6.28, 33.6], [-3.85, 8.71, 32.1], [-1.41, 8.14, 29.78], [-7.41, 5.15, 28.29], [-3.81, 8.75, 26.04], [-1.37, 8.19, 24.56], [-3.83, 4.81, 21.42], [-3.24, 8.22, 21.41], [0.94, 7.48, 33.6], [-5.06, 4.49, 32.1], [-2.61, 3.93, 29.78], [-3.2, 6.35, 28.29], [-5.01, 4.54, 26.04], [-2.59, 3.94, 24.49], [0.63, 7.38, 22.26], [-5.63, 6.19, 19.02], [-6.28, 9.29, 33.6], [-6.86, 11.71, 32.1], [-4.42, 11.15, 29.78], [-10.42, 8.16, 28.29], [-6.82, 11.76, 26.04], [-4.42, 11.22, 24.45], [-5.85, 9.16, 22.54], [-7.16, 11.41, 21.14], [-7.48, 5.07, 33.6], [-8.06, 7.5, 32.1], [-5.62, 6.93, 29.78], [-6.2, 9.36, 28.29], [-8.02, 7.55, 26.04], [-5.59, 6.99, 24.59], [-6.92, 5.09, 21.67], [-8.12, 7.85, 21.13], [-9.29, 12.29, 33.6], [-9.87, 14.72, 32.1], [-12.84, 8.74, 29.78], [-13.42, 11.17, 28.29], [-9.82, 14.77, 26.04], [-12.81, 8.76, 24.61], [-9.22, 13.49, 21.28], [-15.61, 10.91, 19.7], [-10.49, 8.08, 33.6], [-11.07, 10.51, 32.1], [-8.63, 9.94, 29.78], [-9.21, 12.37, 28.29], [-11.03, 10.55, 26.04], [-8.65, 9.93, 24.48], [-10.68, 8.1, 22.41], [-10.75, 10.9, 19.47]], "relaxed_positions_A": [[-8.14, 10.82, 6.72], [-10.84, 14.76, 7.75], [-10.83, 12.27, 7.75], [-8.12, 13.53, 8.65], [-6.81, 10.82, 9.43], [-9.43, 10.82, 9.44], [-10.83, 13.53, 10.55], [-8.12, 12.13, 11.48], [-13.54, 9.5, 11.48], [-10.83, 10.83, 12.37], [-9.48, 13.54, 13.33], [-6.77, 13.54, 13.33], [-8.09, 10.86, 14.26], [-10.8, 14.88, 15.27], [-10.78, 12.27, 15.23], [-8.08, 13.69, 16.26], [-11.96, 10.9, 17.43], [-9.41, 10.95, 17.03], [-10.75, 13.64, 18.31], [-8.09, 12.19, 19.11], [-13.37, 9.83, 19.36], [-2.72, 5.4, 6.72], [-5.42, 9.35, 7.75], [-5.41, 6.85, 7.75], [-2.71, 8.11, 8.65], [-1.39, 5.4, 9.43], [-4.01, 5.41, 9.44], [-5.41, 8.11, 10.55], [-2.71, 6.72, 11.48], [-2.71, 9.5, 11.48], [-5.41, 5.41, 12.37], [-4.06, 8.12, 13.33], [-1.35, 8.12, 13.33], [-2.66, 5.34, 14.36], [-5.39, 9.44, 15.31], [-5.38, 6.76, 15.3], [-2.87, 7.9, 16.31], [-6.95, 5.05, 16.98], [-4.05, 5.04, 17.11], [-5.53, 9.81, 19.39], [-3.23, 6.63, 19.3], [-2.91, 9.38, 19.08], [-2.72, 10.82, 6.72], [-10.84, 9.35, 7.75], [-5.41, 12.27, 7.75], [-8.12, 8.11, 8.65], [-6.81, 5.4, 9.43], [-4.01, 10.82, 9.44], [-10.83, 8.11, 10.55], [-8.12, 6.72, 11.48], [-8.12, 9.5, 11.48], [-5.41, 10.83, 12.37], [-9.48, 8.12, 13.33], [-6.77, 8.12, 13.33], [-2.76, 10.8, 14.32], [-10.82, 9.55, 15.37], [-5.45, 12.36, 15.27], [-8.04, 8.08, 16.13], [-6.86, 10.91, 17.01], [-4.11, 10.78, 17.12], [-10.83, 8.02, 18.3], [-7.98, 6.72, 18.89], [-8.33, 9.39, 18.76], [-13.55, 10.82, 6.72], [-0.01, 3.93, 7.75], [0.0, 1.44, 7.75], [-13.54, 13.53, 8.65], [-12.22, 10.82, 9.43], [-14.84, 10.82, 9.44], [-0.0, 2.7, 10.55], [-13.54, 12.13, 11.48], [2.71, 4.08, 11.48], [0.0, 0.0, 12.37], [1.35, 2.71, 13.33], [-12.18, 13.54, 13.33], [-13.51, 10.85, 14.3], [-0.05, 4.04, 15.33], [-0.02, 1.54, 15.27], [-13.5, 13.54, 16.15], [4.67, 5.48, 17.11], [-14.54, 10.97, 17.26], [0.04, 2.91, 18.35], [-13.5, 12.6, 19.17], [2.79, 4.69, 18.26], [2.69, 5.4, 6.72], [-5.42, 3.93, 7.75], [0.0, 6.85, 7.75], [-2.71, 2.7, 8.65], [4.02, 5.4, 9.43], [1.4, 5.41, 9.44], [-0.0, 8.11, 10.55], [2.7, 6.72, 11.48], [-2.71, 4.08, 11.48], [0.0, 5.41, 12.37], [1.35, 8.12, 13.33], [-1.35, 2.71, 13.33], [2.69, 5.44, 14.34], [-5.45, 3.97, 15.36], [-0.02, 6.93, 15.31], [-2.78, 2.48, 16.53], [-1.6, 5.28, 17.6], [0.77, 5.54, 17.18], [-0.33, 8.47, 18.72], [1.51, 6.39, 19.66], [-2.93, 3.81, 19.45], [-13.34, 11.5, 33.72], [2.32, 3.1, 32.22], [-11.48, 13.36, 29.9], [4.18, 4.96, 28.41], [2.37, 3.14, 26.16], [-11.47, 13.4, 24.64], [-12.61, 11.42, 21.31], [2.39, 3.89, 20.76], [-0.1, 3.68, 33.72], [-0.68, 6.11, 32.22], [1.76, 5.54, 29.9], [1.18, 7.97, 28.41], [-0.64, 6.15, 26.16], [1.83, 5.55, 24.56], [-0.04, 3.86, 22.54], [-0.97, 5.57, 20.22], [4.11, 4.88, 33.72], [-1.89, 1.9, 32.22], [0.56, 1.33, 29.9], [-0.03, 3.75, 28.41], [-1.84, 1.94, 26.16], [0.56, 1.41, 24.61], [4.44, 4.88, 22.52], [-1.76, 1.95, 21.05], [-3.11, 6.69, 33.72], [-3.69, 9.12, 32.22], [-1.25, 8.55, 29.9], [-7.25, 5.56, 28.41], [-3.65, 9.16, 26.16], [-1.24, 8.57, 24.66], [-4.38, 5.22, 21.24], [-3.22, 8.15, 21.52], [1.1, 7.89, 33.72], [-4.9, 4.9, 32.22], [-2.45, 4.34, 29.9], [-3.04, 6.76, 28.41], [-4.85, 4.95, 26.16], [-2.42, 4.38, 24.64], [1.01, 7.77, 21.94], [-5.53, 6.95, 18.04], [-6.12, 9.7, 33.72], [-6.7, 12.12, 32.22], [-4.26, 11.56, 29.9], [-10.26, 8.57, 28.41], [-6.65, 12.17, 26.16], [-4.26, 11.65, 24.57], [-5.85, 9.57, 22.64], [-6.48, 12.19, 21.33], [-7.32, 5.48, 33.72], [-7.9, 7.91, 32.22], [-5.46, 7.34, 29.9], [-6.04, 9.77, 28.41], [-7.86, 7.96, 26.16], [-5.43, 7.35, 24.7], [-7.29, 5.36, 21.06], [-8.06, 8.28, 21.08], [-9.13, 12.7, 33.72], [-9.71, 15.13, 32.22], [-12.68, 9.15, 29.9], [-13.26, 11.58, 28.41], [-9.66, 15.18, 26.16], [-12.68, 9.19, 24.69], [-8.88, 13.67, 21.3], [-15.66, 11.02, 19.78], [-10.33, 8.49, 33.72], [-10.91, 10.92, 32.22], [-8.47, 10.35, 29.9], [-9.05, 12.78, 28.41], [-10.87, 10.96, 26.16], [-8.43, 10.36, 24.65], [-10.34, 8.76, 22.67], [-10.27, 10.84, 19.71]], "largest_force_eV_per_A": 0.078}, "notes_on_the_results": {"warnings": ["Sb has few states at its Fermi level, which its faces, strain or doping can therefore move, and it's calculated without spin–orbit coupling.", "The joined cell has rearranged, moving an atom of La in LaRu₂ by 2.1 Å and an atom of Sb in Sb by 3.5 Å, and another search could end elsewhere.", "The crystals have begun to react or mix, and the values include that. These atoms have lost at least half of their shortest bonds to their own crystal, and are bonded to the other: 1 Sb of Sb (from Sb to Ru)."]}, "run_times": ["structure search with the learned potential PET-MAD and D3 (177 atoms): 741 s on 16 vCPUs (AMD EPYC).", "r²SCAN+rVV10 relaxation of a slab in our DFT code, 9 runs (72 to 177 atoms): 100 to 3,204 s each on 16 vCPUs (AMD EPYC, Intel Xeon).", "r²SCAN+rVV10 single point of a slab in our DFT code, 3 runs (177 atoms): 316 to 455 s each on 60 vCPUs (AMD EPYC, Intel Xeon).", "r²SCAN+rVV10 single point of a slab in our DFT code, 4 runs (72 to 105 atoms): 113 to 406 s each on 16 vCPUs (AMD EPYC, Intel Xeon)."]}